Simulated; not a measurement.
{"fragment": "SiCl2OH", "formula": "SiHOCl2", "face": "CsCl-type RuSi(110)", "about": "Part of a network of reactions for the thermal atomic layer deposition of RuSi on itself. The slab was cut from the crystal at rev-vdW-DF2's lattice (a = 2.931 Å), and is 6.3 Å thick, with its lowest 50% of atoms held and Ru and Si outermost. In rev-vdW-DF2 it had the lowest surface energy of 8 endings of 5 low-index faces that aren't polar, each in its smallest cell, at chemical potentials midway between those of the film's equilibria with its two neighbouring solids. In rev-vdW-DF2's tests of this slab with Cl, CO and an adatom, a finer k-mesh than the energies' moved an energy of adsorption by up to 0.03 eV (1.5%), a wider cell (where the site was the same) by 0.02 eV (1.1%), and more held layers by 0.04 eV (2.2%), where the percentages are of those energies' mean size. The film is taken to be this form of the crystal, though it may grow in another, or be amorphous.", "method": "Plane-wave PAW DFT. rev-vdW-DF2 made the structures and vibrations, from starts that learned potentials proposed, and r²SCAN+rVV10, optB88-vdW and RPBE are single points on those structures. optB88-vdW is close kin to rev-vdW-DF2, so their agreement shows little, and RPBE has no dispersion, so it binds large fragments too weakly. A star marks what is adsorbed. Each fragment is alone in its cell on a clean face, where a film that grows is crowded and rough. Energies are electronic, with no zero-point energy unless they say so. The slab is Ru32Si32, with its lowest 32 atoms held, in a cell of 0.97 nm² by 22.5 Å, with a dipole correction. Its k-mesh is 2×2 shifted for structures and 3×3 for energies, which are extrapolated from a Gaussian smearing of 0.2 eV. Each energy had a search for lower electronic states. rev-vdW-DF2's also tested for a magnet, and the other methods have spin only where it found one. Free molecules and solids were relaxed in rev-vdW-DF2 too, in cells and meshes of their own, and each method has one cutoff for them and the slab. Atoms count as bonded within 1.22 times the sum of their covalent radii plus 0.1 Å, and hollows of different stacking aren't told apart. Wavenumbers are with the slab held still, so by the reduced mass the stretch of a bond to one of its atoms is too low, by up to about half where that atom is much the lighter.", "search": "The learned potential PET-MAD relaxed 112 starts, which were made by docking it at random sites. It then tried 64 changes to the lowest. Another learned potential relaxed 144 more starts. DFT relaxed 5 of the proposed structures.", "known_errors": ["Against 9 binding energies of H, O and small molecules on Ru, Rh and Ir, derived from measurements, the mean absolute error was 0.33 eV (29% of the mean size) in rev-vdW-DF2, 0.49 (43%) in r²SCAN+rVV10, 0.33 (29%) in optB88-vdW and 0.29 (25%) in RPBE. In rev-vdW-DF2, all of them were too strong. RPBE's error is mostly that of NH₃ and two alkanes, which it binds too weakly or not at all. In rev-vdW-DF2, 7 differences between them of over 0.2 eV (0.61 on average) were 25% off, and 100% had the right sign. So rev-vdW-DF2 missed our pass mark (0.2 eV and 25%, with differences under 50% off and 85% right in sign). Trends between faces are barely tested. No measured case had a halogen, a precursor or a large ligand, or was on Mo or a compound.", "A random 75 early fragments were searched again, about three times as hard and from another seed. In rev-vdW-DF2 that found a state over 0.1 eV lower (3% of a mean formation energy) in 6 of them, by at most 0.8 eV. The larger ones among them had had about 50 to 65 starts on PET-MAD, where later ones have 112."], "first_starts_that_became_something_else_on_PET-MAD": {"SiClOH* + Cl*": 1}, "formation_energy_eV": {"reaction": "H2O(g) + SiH4(g) + 2 HCl(g) → SiCl2OH* + 3.5 H2(g)", "rev-vdW-DF2": -3.92, "r²SCAN+rVV10": -4.13, "optB88-vdW": -4.0, "RPBE": -2.69, "range": "1.44 eV, 39% of their mean size (0.21 eV without RPBE)", "signs": "agree"}, "in_rev-vdW-DF2": {"bonded": "Si to 1 Ru; Cl to 1 Ru", "bonds_to_the_slab_Å": {"Si3–Ru(s)": [2.35], "Cl5–Ru(s)": [2.56]}, "own_bonds_Å": {"O1–H2": 0.97, "O1–Si3": 1.65, "Si3–Cl4": 2.1, "Si3–Cl5": 2.25}, "bader_charge_e": -0.11, "bader_charges_e": {"O1": -1.38, "H2": 0.58, "Si3": 2.1, "Cl4": -0.75, "Cl5": -0.65}, "work_function_eV": {"clean": 5.14, "with_it": 5.01}, "d_band_centre_of_the_bonded_atoms_when_clean_eV": -1.33, "largest_move_of_a_slab_atom_Å": 0.1, "wavenumbers_cm-1": "28 53 65 108 163 169 188 215 287 324 350 491 797 878 3696", "poses_and_their_eV_above_it_on_the_structures_mesh": [["Si to 1 Ru; Cl to 1 Ru", 0.0], ["O to 1 Ru; Si to 1 Ru", 0.13]], "structure_Å": "O1 0.00 0.00 3.11; H2 -0.01 0.05 4.08; Si3 -0.86 1.13 2.27; Cl4 -2.47 1.65 3.51; Cl5 0.38 2.99 2.49; Ru(s) -1.13 0.84 -0.05; Ru(s) 0.56 3.22 -0.06"}, "run_times": ["a search for a fragment's poses with the learned potential PET-MAD (69 atoms): 318 s on 16 vCPUs (AMD EPYC).", "relaxations with a learned potential, and not DFT (69 atoms): 16 s on one shared H100.", "rev-vdW-DF2 relaxation of a slab, 6 runs (64 to 69 atoms): 22 to 122 s each on 16 vCPUs (AMD EPYC).", "rev-vdW-DF2 single point on a slab, with a search for lower electronic states, 3 runs (64 to 69 atoms): 13 to 211 s each on 16 vCPUs (AMD EPYC).", "r²SCAN+rVV10 single point on a slab, with a search for lower electronic states, 2 runs (64 to 69 atoms): 57 to 107 s each on 16 vCPUs (AMD EPYC).", "optB88-vdW single point on a slab, with a search for lower electronic states, 2 runs (64 to 69 atoms): 25 to 53 s each on 16 vCPUs (AMD EPYC).", "RPBE single point on a slab, with a search for lower electronic states, 2 runs (64 to 69 atoms): 15 to 37 s each on 16 vCPUs (AMD EPYC).", "rev-vdW-DF2 force constants of an adsorbate by finite differences in the DFT code (69 atoms): 256 s on 16 vCPUs (AMD EPYC)."]}